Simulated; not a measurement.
{"formula": "CsF", "space_group": "Fm-3m", "property": "the electronic and static permittivities, Born charges and optical vibrations at Γ", "method": {"name": "the dielectric response, starting from the crystal as relaxed in PBE0", "program": "our DFT code", "run_in": "PBE0", "as_run": ["Our DFT code calculated the response to a field and the vibrations at Γ by perturbation theory in PBE0, for the relaxed crystal."], "by_quantity": ["birefringence: PBE0, of the electrons alone, at long wavelengths; in size", "refractive index: PBE0, of the electrons alone, at long wavelengths"], "in_general": "Perturbation theory gives the electronic permittivity and, except in most magnets, the Born charges. Where it can't take the ground state's functional, another stands in. Harmonic vibrations give the ions' part. Against measurements, r²SCAN's electronic permittivity was typically 5% off (HSE06's 2%), at worst 31% high or 66% low, and the top frequency 3%. Across 120 crystals, r²SCAN's static permittivity was typically 4% off below 20, and 21% above. Our DFT code gives the electrons' response and force constants. A repeat uses VASP. Our own scripts take slopes where runs give only forces or Berry phases, impose symmetry and sum rules, find the modes, and apply Gonze and Lee's formulas."}, "notes": ["Our DFT code calculated the response to a field and the vibrations at Γ by perturbation theory in PBE0, for the relaxed crystal."], "structure": {"cell": {"a": 6.066}, "sites": [["Cs", "4a", 0, 0, 0], ["F", "4b", 0.5, 0.5, 0.5]], "relaxed_in": "PBE0", "starting_structure": "a measured one from the Crystallography Open Database"}, "values": {"electronic_permittivity": 2.19, "static_permittivity": 10.1, "refractive_index": 1.479, "birefringence": 0, "lowest_optical_vibration_at_Γ_in_cm⁻¹": 106, "highest_vibration_at_Γ_without_the_longitudinal_shift_in_cm⁻¹": 106, "highest_vibration_at_Γ_with_the_longitudinal_shift_in_cm⁻¹": 228}, "notes_on_the_results": {"notes": ["Electronic permittivity ε∞, with the ions held: 2.19. Well below the gap and above the vibrations, the mean gives a refractive index of 1.479.", "Born charges in e, as means over directions: Cs +1.30, F −1.30.", "Static permittivity, with the ions free and the cell held: 10.1. The ions' part comes from the vibration at 106 cm⁻¹, whose kinetic energy is 87% F and 13% Cs.", "Optical vibrations at Γ, without the longitudinal shift, in cm⁻¹: 106* (×3). Those marked * are infrared-active. With the field that a long polar wave brings, the highest frequency in any direction is 228 cm⁻¹."]}, "run_times": {"this_calculation": ["Our DFT code, PBE0 DFPT Γ-point phonons with their ground state (2 atoms, 6×6×6 k-mesh): 1.7 min on 16 vCPUs (Intel Xeon).", "Our DFT code, PBE0 single point (2 atoms, 4×4×4 k-mesh): 7 s on 16 vCPUs (Intel Xeon).", "Our DFT code, PBE0 DFPT permittivity and Born charges with their ground state (2 atoms, 4×4×4 k-mesh): 5 s on 16 vCPUs (Intel Xeon).", "Together these used 30 vCPU-minutes."]}}